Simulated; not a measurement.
{"formula": "HgIn4P4S", "space_group": "R3m", "property": "point defect", "of": {"defect": "P on S's site"}, "method": {"name": "HSE06 supercell at one k-point, with the atoms held where r²SCAN+rVV10 left them after a search in PBEsol, and corrected for its size", "program": "VASP 6.6.1, with our DFT code for the band gap and the permittivities, and pydefect 0.10.1 for the correction"}, "notes": ["Charges from +1 to −1 were calculated, in a supercell of 70 atoms whose images lie 11.0 Å apart. There, at one mean-value k-point, away from Γ, VASP relaxed ten defect structures with PBEsol, and then, with r²SCAN+rVV10, the best at each charge that the defect held. A relaxation stops, often at its first step in the second functional, once it is predicted to gain under 4 meV more in the first or 8 meV in the second, and that gain is counted. One that runs out of steps may have up to 50 meV left. The size correction (after Kumagai and Oba) uses a static permittivity of 13.1 to 15.1 by axis.", "Only the nearest neighbours are listed, so longer bonds may be left out.", "The remaining notes are on the crystal's structure and ground state.", "Without spin–orbit coupling, a narrow gap in r²SCAN+rVV10 of a compound of Sb, Te, Hg or Tl can be too wide as well as too narrow."], "values": {"host_band_gap_eV": 1.17, "stable_charges": [1, -1], "transition_levels": [{"charges": "+1/-1", "above_valence_band_eV": 0.26, "below_conduction_band_eV": 0.91}]}, "structure": {"cell": {"a": 4.158, "c": 51.099}, "sites": [["Hg", "3a", 0, 0, 0], ["In", "3a", 0, 0, 0.1974], ["In", "3a", 0, 0, 0.3976], ["In", "3a", 0, 0, 0.5969], ["In", "3a", 0, 0, 0.7975], ["P", "3a", 0, 0, 0.0481], ["P", "3a", 0, 0, 0.2474], ["P", "3a", 0, 0, 0.4477], ["P", "3a", 0, 0, 0.8475], ["S", "3a", 0, 0, 0.6455]], "relaxed_in": "r²SCAN+rVV10", "starting_structure": "a calculated one, made by putting other elements into a structure from the Materials Project or the Crystallography Open Database and relaxing it with the learned potential PET-OMat"}, "ground_state": {"method": "r²SCAN+rVV10", "program": "our DFT code", "energy_above_hull_meV_per_atom": 26, "magnetic_order": "none"}, "notes_on_the_results": {"notes": ["VASP then ran HSE06 on two of the defect's structures and on the perfect cell, with the atoms held. Those are the states that were stable in r²SCAN or might become so, and the hybrid hasn't tested any other charge. The valence-band top is the perfect cell's highest level, moved by r²SCAN's step from its k-point to the true top, and the gap of 1.2 eV is HSE06's by our DFT code. These values leave out spin–orbit coupling, which narrows the ground state's gap by 0.04 eV.", "As the Fermi level rises through the gap, the defect's charge goes from +1 to −1. (+1/−1) lies 0.26 eV above the valence-band top and 0.91 eV below the conduction-band bottom. It takes more than one electron at once (negative U), and there the charge 0 lies 0.22 eV higher by a hydrogen-like estimate.", "Counting from the valence-band top, the study from r²SCAN+rVV10's energies, in the same gap, has (+1/−1) at 0.16 eV.", "At a charge of −1, it has 3 Hg at 2.46 Å and 1 In at 2.47 Å, where S had 1 In at 2.48 Å and 3 Hg at 2.63 Å. At a charge of +1, it has 1 S at 2.18 Å, 2 Hg at 2.49 to 2.55 Å and 1 In at 2.56 Å, where S had 1 In at 2.48 Å and 3 Hg at 2.63 Å (of which 1 Hg is now 3.99 Å away), and lies 1.0 Å off the site, and one S atom has moved 1.0 Å towards the defect's site."], "on_the_method": {"known_error": "This sort of defect wasn't checked systematically, but donors' levels deeper than 0.1 eV were 0.3 eV from measured ones on average, and anion vacancies' 0.5 eV."}}, "run_times": {"this_property": ["Our DFT code, r²SCAN single point, 2 runs (10 atoms): 12 s (49 k-points) and 19 s (196 k-points) on 4 vCPUs (AMD EPYC).", "Our DFT code, r²SCAN single point with band energies, 2 runs (10 atoms, 121 k-points): 11 s (bands at 3 k-points) and 28 s (bands at 72 k-points) on 4 vCPUs (AMD EPYC).", "Our DFT code, HSE06 single point with band energies (10 atoms, 100 k-points, bands at 1 k-point): 29 min on 16 vCPUs (AMD EPYC).", "Our DFT code, r²SCAN single point with band energies (10 atoms, 100 k-points, bands at 4 k-points): 9 s on 4 vCPUs (AMD EPYC).", "Our DFT code, r²SCAN DFPT Γ-point phonons, permittivity and Born charges with their ground state (10 atoms, 121 k-points, 800-point k-mesh for the density and further k-points of its own for the field's response): 1.8 min on 16 vCPUs (AMD EPYC).", "pydefect, finite-size charge corrections, 11 runs: 2 to 4 s each on 4 vCPUs, summing to 33 s.", "Its runs, timed or not, include those on the perfect crystal, and the semilocal search for the defect's structures."]}}